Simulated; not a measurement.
{"formula": "PbHfSi2O7", "space_group": "C2", "property": "refractive index and optical absorption", "method": {"name": "r²SCAN with spin–orbit coupling, by independent particles, with the shift that would give HSE06's gap without the coupling, and without excitons, local fields or phonons", "program": "dft", "known_error": "In our tests it missed 15 measured gaps of compounds of Tl, Pb or Bi by 0.4 eV on average, mostly too low, and eight refractive indices were 4% too high."}, "notes": ["Each transition is smeared by 0.1 eV, which limits how well an onset is placed.", "The remaining notes are on the crystal's structure and ground state.", "The gap in r²SCAN is typically 20 to 30% too narrow, by our tests.", "With spin–orbit coupling a gap in r²SCAN is usually too narrow, so it needn't be nearer the real one than the gap without."], "structure": {"cell": {"a": 7.06, "b": 8.738, "c": 4.685, "beta": 100.12}, "sites": [["Pb", "2a", 0, 0, 0], ["Hf", "2a", 0, 0.6021, 0], ["Si", "4c", 0.2084, 0.2796, 0.4261], ["O", "2b", 0, 0.218, 0.5], ["O", "4c", 0.1389, 0.7838, 0.2732], ["O", "4c", 0.1717, 0.4399, 0.2458], ["O", "4c", 0.2152, 0.6482, 0.7727]], "relaxed_in": "r²SCAN", "starting_structure": "a calculated one from the Open Quantum Materials Database"}, "values": {"refractive_index_at_long_wavelengths": 1.91, "electronic_permittivity": 3.64, "refractive_index_at_589_nm": 1.94, "refractive_index_at_589_nm_by_polarisation": {"along c": 1.9, "along b": 1.95, "perpendicular to the bc plane": 1.98}, "birefringence_at_long_wavelengths": 0.073, "birefringence_at_589_nm": 0.078, "abbe_number": 34, "onset_of_direct_absorption_at_1_per_μm_eV": 4.62, "onset_above_band_gap_eV": 0.03, "onset_of_direct_absorption_at_10_per_μm_eV": 5.14, "direct_absorption_at_589_nm_per_μm": 0, "efficiency_of_an_ideal_solar_cell_0.5_μm_thick_by_direct_absorption_percent": 0.0}, "ground_state": {"method": "r²SCAN", "program": "dft", "energy_above_hull_meV_per_atom": 45, "magnetic_order": "none"}, "notes_on_the_results": {"notes": ["Every transition is moved up by 0.78 eV, which without the coupling would make the least direct gap 4.94 eV, as in HSE06. The coupling narrows r²SCAN's least direct gap by 0.34 eV, to 3.81 eV, which the shift makes 4.59 eV. It narrows r²SCAN's band gap by 0.35 eV, and the same change turns the 4.94 eV in HSE06 into 4.59 eV.", "Some polarisation reaches 1 per μm at 4.59 eV, and at 4.74 eV all of them do, a spread of 0.14 eV. The first polarisation lies at 4° from c and the last perpendicular to the bc plane, 86° apart.", "Up to 12 eV, the mean ε₂, smoothed by 0.1 eV, has peaks of 1.9 at 5.5 eV, 4.5 at 7.2 eV and 4.6 at 8.1 eV.", "Without the coupling, by the same functional and shift, absorption would reach 1 per μm at 4.99 eV, which is 0.05 eV above its band gap of 4.94 eV; the spread between polarisations would be 0.92 eV; the index at 589 nm would be 1.93; the Abbe number would be 38.7; a film's efficiency would be 0.0%."]}, "run_times": {"this_property": ["r²SCAN single point (11 atoms, 75 k-points): 12 s on 4 vCPUs (Intel Xeon).", "HSE06 single point with band energies (11 atoms, 36 k-points, bands at 4 k-points): 8 s on 16 vCPUs (AMD EPYC).", "r²SCAN+SOC single point with band energies (11 atoms, 75 k-points, with a search for the band edges over many further k-points): 8 s on 16 vCPUs (AMD EPYC).", "r²SCAN+SOC single point with independent-particle optics (11 atoms, 196 k-points, 5,292-point k-mesh for the optics, 164 bands): 19 min on 16 vCPUs (Intel Xeon).", "r²SCAN single point with independent-particle optics (11 atoms, 196 k-points, 5,292-point k-mesh for the optics, 82 bands): 72 s on 16 vCPUs (AMD EPYC).", "r²SCAN single point with independent-particle optics (11 atoms, 120 k-points, 60-point k-mesh for the optics, 82 bands, k·p interpolation between the k-points): 51 s on 4 vCPUs (Intel Xeon).", "Together these used 5.5 vCPU-hours."]}}